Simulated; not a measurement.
{"formula": "RbH2SI", "space_group": "Pmma", "property": "orbital make-up of the electronic states", "method": {"name": "r²SCAN+rVV10, with Löwdin's projections of the states", "program": "our DFT code", "known_error": "In our tests on 61 crystals, our DFT code and VASP agreed within 0.05 eV on a centre and 1 point on a share nine times in ten, but another choice of orbitals often changes a share by 10 to 60% of itself, and typically moves a centre by 0.1 eV, or by 0.3 for an early metal's d and 0.7 for a metal's p."}, "notes": ["Our DFT code projects the states on free atoms' orbitals, made orthogonal by Löwdin's method, and our own script averages over energy, so counts and shares are approximate.", "A shell's centre is the mean energy of the middle 80% of its filled states, over all its element's atoms, and its marks are the means around their 10% and 90% points. Its count includes its share of the bonds, so a formally empty shell has one too.", "Energies are from the valence-band top, and states are counted down to −12 eV, or −17 for Rb 4p, S 3p and I 5p. A shell may have gaps between its marks, so its centre is a mean and needn't be a level. Weight in a distant band can pull a mark far out, and the centre too.", "The shares of the highest filled and the lowest empty state are means over any states that are degenerate with them. Those within 0.3 eV can differ, since a flatter band nearby can outweigh that state.", "These states are calculated without spin–orbit coupling, which would split I 5p and Rb 4p.", "The remaining notes are on the crystal's structure and ground state.", "The gap in r²SCAN+rVV10 is typically 20 to 30% too narrow, by our tests.", "With spin–orbit coupling a gap in r²SCAN+rVV10 is usually too narrow, so it needn't be nearer the real one than the gap without."], "caution": "Some of these results are doubtful; see the notes after them.", "values": {"filled_shells": {"Rb 4p": {"electrons_per_atom": 6.0, "centre_eV": -9.73, "lower_mark_eV": -9.9, "upper_mark_eV": -9.6}, "H 1s": {"electrons_per_atom": 0.6, "centre_eV": -5.18, "lower_mark_eV": -5.6, "upper_mark_eV": -3.6}, "S 3p": {"electrons_per_atom": 4.5, "centre_eV": null, "lower_mark_eV": null, "upper_mark_eV": -0.8}, "I 5p": {"electrons_per_atom": 5.7, "centre_eV": -0.48, "lower_mark_eV": -0.9, "upper_mark_eV": -0.2}}, "shares_within_0.3_eV_of_the_valence_band_top_percent": {"I 5p": 92, "S 3p": 6, "the rest": 2}, "shares_within_0.3_eV_of_the_conduction_band_bottom_percent": {"H 1s": 5, "S 3p": 2, "I 5p": 1, "the rest": 92}, "shares_of_the_highest_filled_state_percent": {"I 5p": 90, "S 3p": 9, "the rest": 1}, "shares_of_the_lowest_empty_state_percent": {"H 1s": 4, "S 3p": 1, "the rest": 95}}, "structure": {"cell": {"a": 9.829, "b": 5.34, "c": 5.872}, "sites": [["Rb", "2a", 0, 0, 0], ["H", "4k", 0.25, 0.1852, 0.4207], ["S", "2e", 0.25, 0, 0.579], ["I", "2f", 0.25, 0.5, 0.0545]], "relaxed_in": "r²SCAN+rVV10", "starting_structure": "a calculated one, made by putting other elements into a structure from the Materials Project or the Crystallography Open Database and relaxing it with the learned potential PET-OMat"}, "ground_state": {"method": "r²SCAN+rVV10", "program": "our DFT code", "energy_above_hull_meV_per_atom": 34, "magnetic_order": "none"}, "notes_on_the_results": {"notes": ["Part of S 3p lies far down, among the s bands, which pull its lower mark down to −5.5 eV, and can pull its centre too, which comes out at −2.84 eV, so neither is given as a value.", "The highest energy at which Rb 4p holds most of the states is −9.47 eV, and the next band begins 3.80 eV above that.", "The rest of the states lies in shells that aren't named, such as most elements' outer s, or in no orbital, as between the atoms. At the conduction-band bottom it is so large that the named shells are a poor description. Most metals' empty p shells aren't projected on, so their neighbours' counts and shares take in part of that weight.", "The remaining notes are on the crystal's structure and ground state.", "The crystal's relaxation moved far from the starting structure."]}, "run_times": {"this_property": ["Our DFT code, r²SCAN+rVV10 single point with density of states (10 atoms, 75 k-points, 660-point k-mesh for the density of states): 17 s on 16 vCPUs (Intel Xeon)."]}}